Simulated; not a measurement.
{"formula": "TiV6Al", "space_group": "Amm2", "property": "Bader charges", "method": {"name": "r²SCAN, with Bader's analysis of the density", "program": "our DFT code", "known_error": "In our tests on over 100 crystals, our DFT code's and VASP's mean charges of an element differed by 0.01 e in the median, and by about 0.3 e at most, in perchlorates, where our DFT code's match a calculation with all the electrons."}, "notes": ["Sites are numbered by element in the order of the structure's list, and are given only where an element's atoms differ by 0.05 e or more.", "A Bader charge is not an oxidation state: in a salt it's usually smaller, and in an alloy it also counts how the atoms share the space.", "Our own script averages the atoms' charges, and gives any maximum of the density on a bond between two like atoms of a non-metal or metalloid to those atoms.", "Electrons between the atoms, as in an electride, count as an atom's unless the density has a maximum there.", "The remaining notes are on the crystal's structure and ground state.", "r²SCAN can give a metal moments that are too large, or that the real one lacks, and can choose the wrong order.", "r²SCAN's large moments on V made several metals' volumes over 5% too large in our tests."], "caution": "The crystal's structure or ground state is in some doubt; see the notes after the results.", "structure": {"cell": {"a": 4.304, "b": 6.204, "c": 8.722}, "sites": [["Ti", "2a", 0, 0, 0], ["V", "2a", 0, 0, 0.4789], ["V", "2b", 0.5, 0, 0.7434], ["V", "4d", 0, 0.227, 0.7402], ["V", "4e", 0.5, 0.2392, 0.4916], ["Al", "2b", 0.5, 0, 0.2384]], "relaxed_in": "r²SCAN", "starting_structure": "a calculated one from the Alexandria database"}, "values": {"mean_charges_e": {"Ti": 0.88, "V": -0.07, "Al": -0.45}, "charges_of_unlike_sites_e": {"V1": 0.03, "V2": -0.03, "V3": -0.1, "V4": -0.11}, "mean_basin_volumes_Å3": {"Ti": 11.7, "V": 14.7, "Al": 16.3}}, "ground_state": {"method": "r²SCAN", "program": "our DFT code", "energy_above_hull_meV_per_atom": 11, "magnetic_order": "ferrimagnetic"}, "notes_on_the_results": {"notes": ["The remaining notes are on the crystal's structure and ground state.", "In its magnetic order, a distortion shifts atoms by up to 0.02 Å, which is averaged out in the structure that is given."]}, "run_times": {"this_property": ["Our DFT code, r²SCAN single point with Bader charges (16 atoms, 360 k-points, spin-polarised): 2.3 min on 16 vCPUs (AMD EPYC)."]}}